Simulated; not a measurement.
{"formula": "NaMnBO3", "space_group": "C2/c", "property": "electric field gradients and quadrupole couplings", "method": {"name": "r²SCAN+U (U = 1.7 eV on Mn)", "program": "dft", "known_error": "In our tests on 74 crystals, none a known magnet or with a U, 83 quadrupole couplings lay typically 10% from the measured ones, but small ones can be far off, and in four salts with nearly degenerate d orbitals Fe's Mössbauer splittings were mostly 1.6 to 3 times too large."}, "notes": ["The gradients are for atoms at rest. Vzz is the tensor's principal value of largest size. A coupling is the size of eQVzz/h, for the isotope's tabulated quadrupole moment Q (Stone, IAEA, INDC(NDS)-0833, 2021). A site's number counts its element's sites in the structure's order.", "The gradients are those of the magnetic state, whose order, uneven filling of the orbitals or slight distortion can give a site a gradient or an asymmetry that the structure's symmetry forbids. Where it makes a site's atoms differ, the largest is given. An NQR line leaves out the hyperfine field of that order, which would split it.", "The remaining notes are on the crystal's structure and ground state.", "In our tests on oxides of divalent Mn or Ni, the gap in r²SCAN with a U was mostly too narrow, by up to 1.8 eV.", "r²SCAN+U can choose the wrong magnetic order, or give one to a crystal that really has none."], "caution": "Some of these results are doubtful; see the notes after them.", "values": {"sites": {"Na": {"Vzz_1e21_V_per_m2": 1.11, "asymmetry": 0.19, "isotope": "23Na", "quadrupole_coupling_size_MHz": 2.78, "highest_NQR_line_MHz": 1.4}, "Mn": {"Vzz_1e21_V_per_m2": -2.22, "asymmetry": 0.81, "isotope": "55Mn", "quadrupole_coupling_size_MHz": 17.7, "highest_NQR_line_MHz": 4.84}, "B": {"Vzz_1e21_V_per_m2": 2.66, "asymmetry": 0.03, "Vzz_axis": "at 90° to its shortest bond (to O)", "isotope": "11B", "quadrupole_coupling_size_MHz": 2.61, "highest_NQR_line_MHz": 1.3}, "O1": {"Vzz_1e21_V_per_m2": -7.32, "asymmetry": 0.55, "isotope": "17O", "quadrupole_coupling_size_MHz": 4.53, "highest_NQR_line_MHz": 1.29}, "O2": {"Vzz_1e21_V_per_m2": -7.86, "asymmetry": 0.49, "isotope": "17O", "quadrupole_coupling_size_MHz": 4.86, "highest_NQR_line_MHz": 1.4}}}, "structure": {"cell": {"a": 5.081, "b": 8.997, "c": 5.775, "beta": 101.53}, "sites": [["Na", "4e", 0, 0.3351, 0.25], ["Mn", "4a", 0, 0, 0], ["B", "4e", 0, 0.6694, 0.25], ["O", "4e", 0, 0.8228, 0.25], ["O", "8f", 0.214, 0.406, 0.6933]], "relaxed_in": "r²SCAN+U (U = 1.7 eV on Mn)", "starting_structure": "a calculated one from the Materials Project"}, "ground_state": {"method": "r²SCAN+U", "program": "dft", "energy_above_hull_meV_per_atom": 16, "magnetic_order": "antiferromagnetic"}, "notes_on_the_results": {"notes": ["By Löwdin's projections, B's p orbital along the axis of Vzz holds 0.59 electrons, and the two across it 0.65 each on average. These counts move charge from anions to cations, so they compare only between sites with like neighbours, and to about 0.03 electron. In our tests an imbalance of under 0.2 electron followed the gradient poorly.", "Where the asymmetry is near 1, Vzz's sign and axis say little."]}, "run_times": {"this_property": ["r²SCAN+U single point with electric field gradients (24 atoms, 168 k-points, spin-polarised): 30 s on 16 vCPUs (Intel Xeon).", "r²SCAN+U single point (24 atoms, 168 k-points, spin-polarised): 44 s on 16 vCPUs (Intel Xeon).", "Together these used 20 vCPU-minutes."]}}